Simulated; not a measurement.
{"property": "XPS core-level shifts at a defect", "host": "zinc-blende GaAs", "formula": "GaAs", "space_group": "F-43m", "defect": "Be on a site of Ga next to S on a site of As", "symbol": "Be_Ga–S_As(0)", "charge": 0, "series": ["Core-level shifts of Be in zinc-blende GaAs", "Core-level shifts of S in zinc-blende GaAs", "Core-level shifts of the host's atoms around a guest on a site of Ga next to S on a site of As in zinc-blende GaAs"], "method": "Every value is calculated by DFT, and not measured, in the plane-wave PAW program VASP 6.6.1. The cell has 216 sites, on a lattice from r²SCAN in our DFT code, with one mean-value k-point, a cutoff of 410 eV, a finer grid for the density than usual and the PAW files As_GW, Be_GW, Ga_GW and S_GW. The start is the lowest state of this charge in an earlier search of many sites, shapes and spins, in r²SCAN and HSE06. Its relaxation is in the meta-GGA r²SCAN, as a closed shell. That state's bonds, charges and core levels are used to choose at most three atoms, within 5.5 Å of the defect. On that structure, r²SCAN, the screened hybrid HSE06 and the GGA PBEsol give each one's binding energy as the difference of two total energies (ΔSCF), without and with a whole core hole. Its electron leaves the cell, the valence electrons relax, and the atoms and the other core electrons are held. The hole has no spin, and there is no spin–orbit coupling. Such an energy holds a constant of the PAW file, so only its shift is given, from a reference in the same supercell. Our own code aligns each cell with the perfect one by its far atoms' core levels, and takes out the potential of a charged defect's images, as Kumagai and Oba's point charges (Phys. Rev. B 89, 195205) in the crystal's calculated static permittivity. Bader charges are from critic2, with the smooth valence density summed in the whole density's basins, so they can differ from all-electron ones. The warm-ups start from neutral atoms' density, which in a charged cell draws a harmless warning from VASP's mixer (BRMIX).", "definitions": "A positive shift is to a higher binding energy. It's that between two peaks of one sample, with one Fermi level, in the limit of few defects. A defect that moves the Fermi level also moves all the peaks together, which isn't counted. A charged defect's own potential is counted, with no screening by free carriers or by a nearby defect of the other sign. The initial-state part is from the Kohn–Sham core level in the ground state, and the screening part is the rest, which is negative where the electrons screen the hole better than at the reference. The final state is the one that an SCF with a closed shell reached, and there are no satellites, widths or intensities. Few atoms lie beside a dilute defect, so a shift doesn't show that its peak could be seen. A small v is a vacancy.", "lab_check": "This method missed its lab check, whose mark was a mean miss of 25%. On 36 shifts of a host's atom with one or two known bonds changed, r²SCAN's mean miss was 0.63 eV, or 56% of the measured shifts' mean size (59% in HSE06 and 52% in PBEsol). Of the 34 that were measured at 0.3 eV or more, it gave 33 the right sign and 1 almost no shift, but it gave the smaller shift of Si–H in silicon the wrong sign. All are lines of O, C, Si, Ge or As, so no metal's line was checked, and none was measured at a lone defect in a bulk crystal. They are of the same bond at a surface, at an interface or in a film, where its strain, screening and charge differ. Our shift was too large in 13 of the 14 where our defect was charged (mostly O–H), and too small in 15 of the 22 where it was neutral. On 6 shifts between two forms of a guest, mostly in heavily doped or implanted samples, r²SCAN's mean miss was 2.55 eV (89%), with every sign right. Most of that miss is from two shifts in SiO₂ between forms of opposite charge, which it made about 2.5 times too large.", "known_error": "In our tests in r²SCAN, a cell about twice as large moved 35 shifts at 16 charged defects by a mean 0.02 eV (1.5% of their mean size) and at most 0.08, and 12 shifts at 6 neutral ones by a mean 0.04 eV (6%) and at most 0.15, at a deep defect in silicon. A cutoff of 600 eV with harder PAW files for the light elements moved 20 shifts by a mean 0.01 eV (0.7%). Like atoms' core levels in the perfect cells differ by up to 0.04 eV, and mostly by under 0.01, so a shift of under 0.1 eV means little. Searching 61 defects again, with three times the random moves, found a lower state at 7 of their 183 stable charges (4%).", "notes": ["With one k-point, atoms that should be alike beside a deep defect in silicon can differ in their places and shifts, and the most shifted of them is the one given. This host's narrow gap probably gives it the same error.", "For Be 1s, r²SCAN's initial-state shifts are rough, and so are its screening parts. The whole shifts aren't affected.", "In our tests on a few gas molecules, the frozen core of this PAW file for S made S 2p shifts about 6% larger than all-electron ΔSCF's in PySCF.", "This PAW file for As freezes the shallow 3d shell that holds the hole, which can put its shifts off, above all beside O or F. "], "lines": [{"line": "Be 1s", "atom": "Be1", "which": "the defect's own Be", "neighbours_in_r²SCAN": "1 S at 2.29 Å and 3 As at 2.30 Å", "Bader_charge_in_r²SCAN_e": 1.56, "against": "the line of Be_Ga(-1) in the same crystal", "note": "With the hole in the reference the far atoms feel only part of the charge that they do of a hole in the perfect crystal (69% in PBEsol). So some charge may have fallen towards that hole, or another final state may lie close by, and this shift is less sure.", "shift_eV": {"r²SCAN": 0.84, "HSE06": 0.86, "PBEsol": 0.77}, "agreement_between_methods": "The three methods agree on the sign. They span 0.09 eV, or 11% of their mean size.", "alignment_and_images_included_in_r²SCAN_eV": 0.17, "reference_sites_in_r²SCAN": [{"neighbours": "4 As at 2.29 to 2.30 Å", "Bader_charge_e": 1.54}]}, {"line": "S 2p", "atom": "S2", "which": "the defect's own S", "neighbours_in_r²SCAN": "1 Be at 2.29 Å and 3 Ga at 2.47 Å", "Bader_charge_in_r²SCAN_e": -1.02, "against": "the line of S_As(+1) in the same crystal", "shift_eV": {"r²SCAN": -0.29, "HSE06": -0.29, "PBEsol": -0.26}, "agreement_between_methods": "The three methods agree on the sign. They span 0.03 eV, or 11% of their mean size.", "parts_in_r²SCAN_eV": {"initial_state": -0.36, "screening": 0.07}, "alignment_and_images_included_in_r²SCAN_eV": -0.19, "reference_sites_in_r²SCAN": [{"neighbours": "4 Ga at 2.48 to 2.49 Å", "Bader_charge_e": -0.87}]}, {"line": "As 3d", "atom": "As4", "which": "the As whose bonds the defect changes most, or one of several such, which is on or near a site of its own, 2.3 Å from the nearest part of the defect", "neighbours_in_r²SCAN": "1 Be at 2.30 Å and 3 Ga at 2.44 to 2.46 Å", "Bader_charge_in_r²SCAN_e": -0.92, "against": "the line of As in the perfect crystal", "shift_eV": {"r²SCAN": -0.22, "HSE06": -0.22, "PBEsol": -0.19}, "agreement_between_methods": "The three methods agree on the sign. They span 0.03 eV, or 14% of their mean size.", "parts_in_r²SCAN_eV": {"initial_state": -0.27, "screening": 0.05}, "alignment_and_images_included_in_r²SCAN_eV": -0.03, "reference_sites_in_r²SCAN": [{"neighbours": "4 Ga at 2.45 Å", "Bader_charge_e": -0.67}]}], "structure_in_r²SCAN": {"shape": "One Be lies on a 4-fold site of Ga, with 1 S at 2.29 Å and 3 As at 2.30 Å. One S lies on a 4-fold site of As, with 1 Be at 2.29 Å and 3 Ga at 2.47 Å. Those two atoms are 2.29 Å apart.", "largest_force_eV_per_Å": 0.02, "triplet_above_the_closed_shell_at_this_structure_and_k_point_eV": 1.52, "nearest_and_most_shifted_atoms": {"columns": "atom, x, y and z (Å from the defect's middle), Bader charge (e), and initial-state shift (eV; As 3d, Be 1s, Ga 2p and S 2p) from its own site in the perfect crystal, or for one of the defect's own atoms from its reference. The initial-state shifts of Ga are rough here, with the d shell frozen, which has moved them by up to 0.6 eV, or more than their size", "rows": ["Be1 0.661 -0.661 0.661 +1.56 +0.68", "S2 -0.661 0.661 -0.661 -1.02 -0.36", "As3 2.002 0.634 2.002 -0.92 -0.27", "As4 2.002 -2.002 -0.633 -0.92 -0.27", "As5 -0.633 -2.002 2.002 -0.92 -0.27", "Ga6 0.706 2.119 -2.119 +0.75 +0.50", "Ga7 -2.119 -0.706 -2.119 +0.75 +0.50", "Ga8 -2.119 2.120 0.706 +0.75 +0.50", "Ga9 0.734 -3.502 -2.084 +0.66 -0.07", "Ga10 3.502 -0.733 -2.084 +0.66 -0.07", "Ga11 -2.084 -3.502 0.734 +0.66 -0.07", "Ga12 0.734 2.084 3.502 +0.66 -0.07", "Ga13 -2.084 -0.734 3.502 +0.66 -0.07", "Ga14 3.502 2.084 0.734 +0.66 -0.07", "Ga15 3.475 -3.475 0.678 +0.67 -0.05", "Ga16 3.475 -0.677 3.475 +0.67 -0.05", "As17 -3.528 0.728 -3.528 -0.67 +0.10", "As18 -3.528 3.529 -0.727 -0.67 +0.10"]}, "references": {"Be_Ga(-1)": "One Be lies on a 4-fold site of Ga, with 4 As at 2.29 to 2.30 Å.", "S_As(+1)": "One S lies on a 4-fold site of As, with 4 Ga at 2.48 to 2.49 Å."}, "primitive_cell_Å": ["2.8340 -2.8341 0.0000", "-2.8340 0.0000 -2.8340", "2.8340 2.8341 0.0000"], "supercell_matrix": [[3, 6, 3], [3, 0, 3], [3, 0, -3]], "nearest_image_Å": 17}, "run_times": ["r²SCAN relaxation in VASP, with core levels and a triplet's single point, 3 runs (216 atoms): 1,097 to 1,704 s each on 16 vCPUs (AMD EPYC).", "r²SCAN relaxation of the perfect cell in VASP, with core levels (216 atoms): 655 s on 16 vCPUs (AMD EPYC).", "r²SCAN single point in VASP, and its Bader charges in critic2, 4 runs (216 atoms): 976 to 1,088 s each on 16 vCPUs (AMD EPYC, Intel Xeon).", "r²SCAN single points without a core hole and with each, in VASP, from a semilocal warm-up, 4 runs (216 atoms): 796 to 1,772 s each on 16 vCPUs (AMD EPYC, Intel Xeon).", "HSE06 single point without a core hole, in VASP, from a semilocal warm-up, 4 runs (216 atoms): 1,531 to 2,436 s each on 16 vCPUs (AMD EPYC, Intel Xeon).", "HSE06 single point with a core hole, in VASP, from a semilocal warm-up, 6 runs (216 atoms): 1,719 to 3,399 s each on 16 vCPUs (AMD EPYC, Intel Xeon).", "PBEsol single points without a core hole and with each, in VASP, from a semilocal warm-up, 4 runs (216 atoms): 564 to 847 s each on 16 vCPUs (AMD EPYC, Intel Xeon).", "PBEsol single point without a core hole, in VASP, from a semilocal warm-up (216 atoms): 140 s on 16 vCPUs (Intel Xeon)."]}